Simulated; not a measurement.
{"formula": "FePt2", "space_group": "Immm", "property": "magnetocrystalline anisotropy and orbital moments", "method": {"name": "r²SCAN with spin–orbit coupling, in the projected form, by second variation, summed by tetrahedra", "program": "dft", "known_error": "On 20 ferromagnetic metals in our tests, given their measured structures and orders, it had the measured easy direction for 16 and the anisotropy constant within a factor of two for 10, but another order can reverse its sign. r²SCAN has no unique form for spins that can tilt. On 60 random magnets with small cells, in the DFT code but with smearing, older PAW data and coarser k-meshes, the spin–orbit part in its multicollinear form, which we trust less, differed from the projected form's by a median of 21%, and had the other sign for 6. In the projected form, second variation came within 10% of self-consistent runs for 56 of the 58 of those that had both."}, "notes": ["The anisotropy field is 2K/M, the magnetic hardness is √(K/μ₀M²), and the bound on the energy product is for a coercivity as large as that field.", "With so heavy an element, second variation can be a third off a self-consistent result.", "The anisotropy is for 0 K, and includes the dipolar energy. We haven't tested the orbital moments against measurements.", "The remaining notes are on the crystal's structure and ground state.", "r²SCAN puts the magnetic metals Cr, Fe and Co too low in energy beside many of their compounds, so one that has been made can seem unstable, most of all where that element is among its competing phases.", "r²SCAN can give a metal moments that are too large, or that the real one lacks, and can choose the wrong order."], "caution": "The crystal's structure or ground state is in some doubt; see the notes after the results.", "values": {"anisotropy_constant_MJ_per_m3": 5.06, "anisotropy_energy_meV_per_magnetic_atom": 1.4, "easy_axis": "c", "hard_axis": "a", "direction_is_clear_of_the_k_point_error": true, "anisotropy_field_T": 12, "magnetic_hardness_parameter": 2.42, "bound_on_the_energy_product_kJ_per_m3": 217, "spin_magnetisation_T": 1.04, "orbital_moments_μB": {"spins along c": {"Fe": 0.096, "Pt": 0.069}, "spins along b": {"Fe": 0.066, "Pt": 0.056}}}, "structure": {"cell": {"a": 2.744, "b": 3.707, "c": 8.541}, "sites": [["Fe", "2a", 0, 0, 0], ["Pt", "4i", 0, 0, 0.3405]], "relaxed_in": "r²SCAN", "starting_structure": "a calculated one from the Alexandria database"}, "ground_state": {"method": "r²SCAN", "program": "dft", "energy_above_hull_meV_per_atom": 33, "magnetic_order": "ferromagnetic"}, "notes_on_the_results": {"notes": ["Spin–orbit coupling is added to the collinear state by second variation. In r²SCAN the spin moments within atomic spheres are Fe 3.38, Pt 0.33 μB. The magnetic atoms are taken to be those of Fe.", "The easiest direction is c. Spins along b cost 1.37 meV per magnetic atom more, and along a, the hardest, 3.88. The barrier between the first two is K = 5.06 MJ/m³, to within about 0.43 from the k-points and how they are summed.", "In meV per magnetic atom, the energy along b less that along c is made of +1.34 from spin–orbit coupling in second variation with smearing, +0.05 from removing the smearing and −0.02 from the dipolar fields between the atoms (without a sample's shape). Half the change in each element's spin–orbit energy is Fe +0.78, Pt +0.98. That splits what two elements cause together equally between them, and would add up to the first part if second order were exact.", "Orbital moments are means over a site's atoms, projected on orthogonalised (Löwdin) atomic orbitals, in second variation, and positive where parallel to the atom's spin.", "The dipolar part is summed over the spin density of the run without spin–orbit coupling. It leaves out each atom's field on itself, taking an atom to be all the points that lie nearest to it.", "In its projected form, r²SCAN sees the spin density only along the direction that is being tested, so a tilt of the spins away from that direction has no exchange field.", "The finest k-mesh has 27,648 points. The directions' energies are summed on it by tetrahedra, which have no smearing but converge more slowly with the k-mesh. The density, the spin and orbital moments and the elements' shares have a Gaussian smearing of 0.1 eV. The PAW data and the cutoff, of 627 eV, are the defaults of the DFT code.", "The remaining notes are on the crystal's structure and ground state.", "Another structure of this formula, one from Alexandria in space group I4/mmm, lies 29 meV per atom below the crystal."]}, "run_times": {"this_property": ["r²SCAN single point (3 atoms, 1,024 k-points, spin-polarised): 35 s on 4 vCPUs (Intel Xeon).", "NumPy and SciPy, dipolar sum over the spin density: 3 s on 4 vCPUs (Intel Xeon).", "r²SCAN single point with force-theorem magnetic anisotropy, continued from the converged state, 2 runs (3 atoms, 1,024 k-points, spin-polarised): 2.9 min (8,192-point k-mesh for the non-self-consistent bands) and 6.5 min (27,648-point k-mesh for the non-self-consistent bands) on 4 vCPUs (Intel Xeon).", "Together these used 40 vCPU-minutes."]}}